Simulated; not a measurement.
{"formula": "Zr3Ni6P5", "space_group": "Pmmn", "property": "plasma frequency and Fermi velocity", "method": {"name": "r²SCAN", "program": "The DFT code and BoltzTraP2 26.3.1", "known_error": "In our tests on 28 metals, its plasma frequencies missed the measured ones by 13% in the median and were mostly too high, most of all in the magnets Fe and FeSn, at 1.7 and 2.6 times the measured."}, "notes": ["BoltzTraP2 interpolated the bands from 1820 irreducible k-points. The sums over the Fermi surface are at 300 K, without spin–orbit coupling. The plasma frequency is Drude's, unscreened. All electrons are taken to have one mean free path λ, which isn't calculated. Correlations that make electrons heavier are left out."], "values": {"plasma_frequency_eV": 2.69, "rms_fermi_velocity_1e5_m_per_s": 2.91, "resistivity_times_mean_free_path_1e-16_ohm_m2": 21.2, "lowest_plasma_frequency_eV": 2.1, "highest_plasma_frequency_eV": 3.46, "resistivity_times_mean_free_path_along_best_axis_1e-16_ohm_m2": 13.6, "resistivity_times_mean_free_path_along_worst_axis_1e-16_ohm_m2": 31.0}, "structure": {"origin_choice": 2, "cell": {"a": 3.607, "b": 11.218, "c": 9.11}, "sites": [["Zr", "2a", 0.25, 0.25, 0.2399], ["Zr", "4e", 0.25, 0.5939, 0.255], ["Ni", "2b", 0.25, 0.75, 0.0222], ["Ni", "2b", 0.25, 0.75, 0.5178], ["Ni", "4e", 0.25, 0.0818, 0.4942], ["Ni", "4e", 0.25, 0.564, 0.8939], ["P", "2a", 0.25, 0.25, 0.6349], ["P", "4e", 0.25, 0.1265, 0.973], ["P", "4e", 0.25, 0.5803, 0.6516]], "relaxed_in": "r²SCAN", "starting_structure": "a calculated one from the Alexandria database"}, "ground_state": {"method": "r²SCAN", "program": "dft", "energy_above_hull_meV_per_atom": 46, "magnetic_order": "none"}, "notes_on_the_results": {"notes": ["The plasma frequency is 3.46 eV along a, 2.31 along c and 2.10 along b, with a root mean square of 2.69. On their own k-mesh, these sums have 0.43 states per eV and atom at the Fermi level.", "The resistivity times λ is 13.6 × 10⁻¹⁶ Ω m² along a, 28.2 along c and 31.0 along b, with a harmonic mean of 21.2."]}, "run_times": {"this_property": ["r²SCAN single point with band energies, 13 runs (28 atoms, 144 k-points): from 43 s (bands at 50 k-points) to 3.1 min (bands at 320 k-points) on 16 vCPUs (Intel Xeon), summing to 22 min.", "BoltzTraP2, band interpolation and Boltzmann transport, 5 runs (28 atoms, 13 bands): from 3 s (50 irreducible k-points) to 24 s (1,820 irreducible k-points) on 4 vCPUs (AMD EPYC), summing to 46 s.", "Together these used 5.8 vCPU-hours."]}}